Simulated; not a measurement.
{"series": "Be on Si's site in different crystals", "what_changes": "the host, in order of its band gap", "about": "These values are gathered from the members' own records, and the series may have further members that aren't given here. A pair of members is compared in the methods that have both. The methods disagree on it if two put it in opposite orders, each by more than any stated margin, and it's otherwise too close to tell if one is within that margin. Signs are counted likewise. A percentage is null where the mean size is within the margin. Agreement between methods doesn't show that they're right.", "quantities": [{"quantity": "the donor level, at which it stops being positive, in eV below the conduction-band bottom", "methods_and_checks": ["Each member is one guest atom in a supercell at one k-point, corrected for the cell's size, and usually by a larger cell in r²SCAN, which in narrow gaps has four. With VASP its structures were searched for in PBEsol and relaxed in r²SCAN, with rVV10 where that is named. The hybrids HSE06 and DD-RSH-CAM, in our DFT code, start mainly from those and from each other's, and r²SCAN's levels are set against HSE06's band edges, so the three aren't independent. Spin–orbit coupling is left out. Where an element has several sites, members may be on different ones. A value that isn't settled is left out, and the members' own records have further doubts. On 104 measured levels r²SCAN was 14% of the gap off on average, which passed our mark. It missed on 3d metals on a site and in Ge. On 105 measured levels HSE06 was 13% of the gap off on average, which passed our mark. It missed on 3d metals on a site, on interstitials and in Ge. On 98 measured levels DD-RSH-CAM was 16% of the gap off on average, which passed our mark. It missed on 3d metals on a site, on interstitials, in Ge, on single acceptors, on interstitial hydrogen and on 3d metals. The tests of the method as it's run here weren't blind: the calculation, and our rules for which values count, were refined after results on those cases had been seen, though nothing was fitted to them. In earlier blind tests against measurement, all three passed our mark on hydrogen and missed it on single donors, and r²SCAN passed it on 3d metals and missed it on single acceptors. A level in the gap is never negative, so the tally of signs says nothing here."], "members": [{"member": "GeSi3 (P-4m2)", "note": "None is counted, though there may be one, in each method."}, {"member": "GeSi (F-43m)", "note": "None is counted, though there may be one, in each method."}, {"member": "Si (Fd-3m)", "note": "None is counted, though there may be one, in each method."}, {"member": "SiC (F-43m)", "note": "None is counted, though there may be one, in each method."}, {"member": "SiC (P6_3mc)", "note": "None is counted, though there may be one, in r²SCAN and HSE06. It isn't settled in DD-RSH-CAM. In HSE06 a state came from a start with a further trapped hole, which r²SCAN wasn't given."}, {"member": "Si2CN4 (Aea2)", "note": "None is counted, though there may be one, in r²SCAN.", "HSE06": 5.35, "DD-RSH-CAM": 6.03}, {"member": "Si3N4 (P6_3/m)", "note": "None is counted, though there may be one, in each method."}, {"member": "ZrSiO4 (I4_1/amd)", "r²SCAN": 5.54, "HSE06": 5.29, "DD-RSH-CAM": 6.02}, {"member": "Si3N4 (P31c)", "note": "None is counted, though there may be one, in each method."}, {"member": "Si2ON2 (Cmc2_1)", "note": "None is counted, though there may be one, in r²SCAN. It isn't settled in HSE06 and DD-RSH-CAM."}, {"member": "HfSiO4 (I4_1/amd)", "note": "None is counted, though there may be one, in r²SCAN. It isn't settled in HSE06 and DD-RSH-CAM."}, {"member": "SiO2 (P3_221)", "note": "None is counted, though there may be one, in r²SCAN. It isn't settled in HSE06 and DD-RSH-CAM."}], "agreement": {"margin": 0.05, "all methods": {"on_each_member's_sign": {"agree": 2, "disagree": 0}, "on_each_pair's_order": {"agree": 0, "disagree": 0, "too_close_to_tell": 1}}, "DD-RSH-CAM against HSE06": {"on_each_member's_sign": {"agree": 2, "disagree": 0}, "on_each_pair's_order": {"agree": 0, "disagree": 0, "too_close_to_tell": 1}, "mean_difference": 0.705, "mean_absolute_difference_as_percent_of_the_mean_size": 13.3, "mean_absolute_difference_in_changes_between_members_as_percent_of_their_mean_size": 83.3}}}, {"quantity": "the acceptor level, at which it turns negative, in eV above the valence-band top", "methods_and_checks": ["Each member is one guest atom in a supercell at one k-point, corrected for the cell's size, and usually by a larger cell in r²SCAN, which in narrow gaps has four. With VASP its structures were searched for in PBEsol and relaxed in r²SCAN, with rVV10 where that is named. The hybrids HSE06 and DD-RSH-CAM, in our DFT code, start mainly from those and from each other's, and r²SCAN's levels are set against HSE06's band edges, so the three aren't independent. Spin–orbit coupling is left out. Where an element has several sites, members may be on different ones. A value that isn't settled is left out, and the members' own records have further doubts. On 104 measured levels r²SCAN was 14% of the gap off on average, which passed our mark. It missed on 3d metals on a site and in Ge. On 105 measured levels HSE06 was 13% of the gap off on average, which passed our mark. It missed on 3d metals on a site, on interstitials and in Ge. On 98 measured levels DD-RSH-CAM was 16% of the gap off on average, which passed our mark. It missed on 3d metals on a site, on interstitials, in Ge, on single acceptors, on interstitial hydrogen and on 3d metals. The tests of the method as it's run here weren't blind: the calculation, and our rules for which values count, were refined after results on those cases had been seen, though nothing was fitted to them. In earlier blind tests against measurement, all three passed our mark on hydrogen and missed it on single donors, and r²SCAN passed it on 3d metals and missed it on single acceptors. A level in the gap is never negative, so the tally of signs says nothing here."], "members": [{"member": "GeSi3 (P-4m2)", "note": "It is probably shallower than is given in r²SCAN. A spread carrier makes it less sure in HSE06 and DD-RSH-CAM.", "r²SCAN": 0.05, "HSE06": 0.14, "DD-RSH-CAM": 0.18}, {"member": "GeSi (F-43m)", "note": "A hydrogen-like model gives it in r²SCAN. It isn't settled in HSE06 and DD-RSH-CAM.", "r²SCAN": 0.03}, {"member": "Si (Fd-3m)", "note": "It is probably shallower than is given in r²SCAN. A spread carrier makes it less sure in HSE06 and DD-RSH-CAM.", "r²SCAN": 0.2, "HSE06": 0.25, "DD-RSH-CAM": 0.31}, {"member": "SiC (F-43m)", "note": "A spread carrier makes it less sure in HSE06. It isn't settled in r²SCAN.", "HSE06": 0.45, "DD-RSH-CAM": 0.62}, {"member": "SiC (P6_3mc)", "note": "A spread carrier makes it less sure in HSE06. It isn't settled in r²SCAN and DD-RSH-CAM. In HSE06 a state came from a start with a further trapped hole, which r²SCAN wasn't given.", "HSE06": 0.36}, {"member": "Si2CN4 (Aea2)", "note": "It isn't settled in r²SCAN.", "HSE06": 0.97, "DD-RSH-CAM": 1.99}, {"member": "Si3N4 (P6_3/m)", "r²SCAN": 1.0, "HSE06": 0.68, "DD-RSH-CAM": 1.41}, {"member": "ZrSiO4 (I4_1/amd)", "note": "It isn't settled in r²SCAN.", "HSE06": 1.29, "DD-RSH-CAM": 2.58}, {"member": "Si3N4 (P31c)", "r²SCAN": 0.99, "HSE06": 0.77, "DD-RSH-CAM": 1.52}, {"member": "Si2ON2 (Cmc2_1)", "note": "It isn't settled in r²SCAN.", "HSE06": 1.34, "DD-RSH-CAM": 2.45}, {"member": "HfSiO4 (I4_1/amd)", "note": "None is counted, though there may be one, in r²SCAN.", "HSE06": 1.23, "DD-RSH-CAM": 2.57}], "agreement": {"margin": 0.05, "all methods": {"on_each_member's_sign": {"agree": 8, "disagree": 0, "too_close_to_tell": 1}, "on_each_pair's_order": {"agree": 32, "disagree": 1, "too_close_to_tell": 3}}, "DD-RSH-CAM against HSE06": {"on_each_member's_sign": {"agree": 9, "disagree": 0}, "on_each_pair's_order": {"agree": 33, "disagree": 1, "too_close_to_tell": 2}, "mean_difference": 0.723, "mean_absolute_difference_as_percent_of_the_mean_size": 91.4, "mean_absolute_difference_in_changes_between_members_as_percent_of_their_mean_size": 113.2}, "r²SCAN against HSE06": {"on_each_member's_sign": {"agree": 3, "disagree": 0, "too_close_to_tell": 1}, "on_each_pair's_order": {"agree": 5, "disagree": 0, "too_close_to_tell": 1}, "mean_difference": 0.1, "mean_absolute_difference_as_percent_of_the_mean_size": 37.0, "mean_absolute_difference_in_changes_between_members_as_percent_of_their_mean_size": 64.7}}}, {"quantity": "formation energy from the elements at 0 K, with the Fermi level in mid-gap, in eV", "methods_and_checks": ["The guest comes from its element at 0 K, and any atom that it replaces returns to its own, so no compound limits their chemical potentials. The Fermi level is in the middle of HSE06's gap, and each method has its own lowest charge there. The elements have r²SCAN's structures and magnetic orders in each method, but for weak moments and moves worth under 0.05 eV, and any change that r²SCAN found in a larger supercell is added in each. Unless it's noted otherwise, the r²SCAN and rev-vdW-DF2 values are VASP's, shifted by our DFT code's difference from it on single points in r²SCAN. The HSE06 value comes from the same code and supercells as its levels, with no dispersion forces. The rev-vdW-DF2 value comes from single points in VASP on r²SCAN's structures and spins, at each charge within 0.5 eV of the lowest in r²SCAN. HSE06's and rev-vdW-DF2's formation energies haven't been checked against measurements."], "members": [{"member": "GeSi3 (P-4m2)", "r²SCAN": 1.69, "HSE06": 1.7, "rev-vdW-DF2": 1.31}, {"member": "GeSi (F-43m)", "r²SCAN": 1.01, "HSE06": 1.04, "rev-vdW-DF2": 0.65}, {"member": "Si (Fd-3m)", "r²SCAN": 2.04, "HSE06": 2.0, "rev-vdW-DF2": 1.67}, {"member": "SiC (F-43m)", "r²SCAN": 3.57, "HSE06": 3.73, "rev-vdW-DF2": 3.33}, {"member": "SiC (P6_3mc)", "note": "In HSE06 a state came from a start with a further trapped hole, which r²SCAN wasn't given.", "r²SCAN": 2.76, "HSE06": 2.75, "rev-vdW-DF2": 2.44}, {"member": "Si2CN4 (Aea2)", "r²SCAN": 1.64, "HSE06": 1.65, "rev-vdW-DF2": 1.26}, {"member": "Si3N4 (P6_3/m)", "r²SCAN": 0.84, "HSE06": 0.83, "rev-vdW-DF2": 0.45}, {"member": "ZrSiO4 (I4_1/amd)", "r²SCAN": 2.78, "HSE06": 2.89, "rev-vdW-DF2": 2.34}, {"member": "Si3N4 (P31c)", "r²SCAN": 0.79, "HSE06": 0.76, "rev-vdW-DF2": 0.41}, {"member": "Si2ON2 (Cmc2_1)", "r²SCAN": 1.84, "HSE06": 1.84, "rev-vdW-DF2": 1.38}, {"member": "HfSiO4 (I4_1/amd)", "r²SCAN": 2.14, "HSE06": 2.32, "rev-vdW-DF2": 1.81}, {"member": "SiO2 (P3_221)", "r²SCAN": 4.31}], "agreement": {"margin": 0.1, "all methods": {"on_each_member's_sign": {"agree": 11, "disagree": 0}, "on_each_pair's_order": {"agree": 50, "disagree": 0, "too_close_to_tell": 5}}, "HSE06 against r²SCAN": {"on_each_member's_sign": {"agree": 11, "disagree": 0}, "on_each_pair's_order": {"agree": 51, "disagree": 0, "too_close_to_tell": 4}, "mean_difference": 0.0373, "mean_absolute_difference_as_percent_of_the_mean_size": 2.8, "mean_absolute_difference_in_changes_between_members_as_percent_of_their_mean_size": 8.2}, "rev-vdW-DF2 against r²SCAN": {"on_each_member's_sign": {"agree": 11, "disagree": 0}, "on_each_pair's_order": {"agree": 50, "disagree": 0, "too_close_to_tell": 5}, "mean_difference": -0.368, "mean_absolute_difference_as_percent_of_the_mean_size": 19.2, "mean_absolute_difference_in_changes_between_members_as_percent_of_their_mean_size": 6.4}}}]}